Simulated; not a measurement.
{"property": "how strain changes a hop's barrier", "host": "rock-salt MgO", "formula": "MgO", "defect": "an interstitial He", "symbol": "He_i", "method": "Plane-wave PAW DFT, in a supercell of 160 sites with one k-point away from Γ, Gaussian smearing of 0.01 eV and no symmetry, at 0 K and without vibrations, dispersion or spin–orbit coupling. The starts are the lowest form and the highest saddle of the lowest path for long-range travel that a search with elastic bands had found in r²SCAN, without strain and with an older build. r²SCAN relaxed the atoms to 0.005 eV/Å without strain, and to 0.01 at each strain of the series. The saddle, to twice those forces, came from a minimum-mode search that tested its curvature and order once but not its ends, and was mostly followed by relaxations across that mode and our own Newton steps along it. HSE06 and PBEsol each moved the atoms again, without strain. Each method has its own lattice and elastic constants, and its cutoff's middle is 570 eV in r²SCAN, 510 eV in HSE06 and 510 eV in PBEsol. Each relaxed cell was searched for lower electronic states. A strained one starts from the unstrained structure and magnetic order, so another form may come lower under strain. Dipoles come from the stress less the perfect supercell's, averaged over the defect's own symmetry.", "known_error": "This kind missed its check against measurements. The main methods missed five measured migration volumes, all small, by 93% of their mean size on average. Only one was in a host with a gap, germanium, where r²SCAN has the right sign but over twice the size. No saddle's anisotropy was checked. A migration volume can depend on the supercell's size, mostly in oxides and Ge. In r²SCAN a larger supercell changed 13 of 77 migration volumes by over 10% and 0.5 Å³, with a median of 19% among those. Ten of them were among the 32 in oxides, and two among the five in Ge.", "definitions": "Strain and stress are positive in tension. The conventional cell's a lies along x and its b in the plane of x and y, and tensors are listed as xx, yy, zz, yz, xz and xy. The elastic dipole is minus the formation energy's slope in the strain, with the atoms' chemical potentials fixed. The relaxation volume is that energy's slope in the pressure, where 1 Å³ is 6.24 meV/GPa. It's the crystal's change of volume at a fixed number of sites. An atom's listed neighbours are only its nearest, and may leave out bonds that are over about a tenth longer. The barrier is the saddle's energy over the lowest form's, which needn't lie beside it, and leaves out the defect's formation. The migration dipole is the saddle's less the mean over the lowest form's orientations, and a positive migration volume means that pressure raises the barrier. Under biaxial strain the crystal is a film on the named plane with a free face, and under uniaxial stress a bar along the named direction with free sides, both by linear elasticity. Slopes are for the printed orientation under each equivalent plane or direction. The series takes at each sign the one that lowers the energy most, as if the defect could turn, and does so for the form and the saddle separately, so it gives the easiest copy of this hop, which needn't be enough for long-range travel. The barrier's slopes hold only while a strain splits the lowest form's orientations by less than kT.", "notes": ["This charge needn't be the stable one at a given Fermi level."], "host_crystal": {"space_group": "Fm-3m", "a_b_c_Å": {"r²SCAN": [4.204, 4.204, 4.204], "HSE06": [4.202, 4.202, 4.202], "PBEsol": [4.215, 4.215, 4.215]}, "volume_per_atom_Å3": {"r²SCAN": 9.29, "HSE06": 9.27, "PBEsol": 9.36}, "bulk_modulus_GPa": {"r²SCAN": 167, "HSE06": 167, "PBEsol": 157}, "elastic_constants_in_r²SCAN_GPa": {"C11": 310, "C12": 95, "C44": 157}, "band_gap_eV": {"r²SCAN": 5.69, "HSE06": 6.55, "PBEsol": 4.62}, "gap_under_pressure_meV_per_GPa": {"r²SCAN": 61.2, "HSE06": 64.5, "PBEsol": 61.0}}, "lowest_form": {"charge": 0, "net_spin_μB": 0, "structure_in_r²SCAN": {"point_group_within_0.1_Å": "-43m", "in_words": "One He lies between the sites, with 4 Mg at 1.90 Å and 4 O at 1.93 Å.", "nearest_atoms_Å": ["He 0.00 0.00 0.00", "Mg -1.09 1.09 -1.10", "Mg -1.10 -1.09 1.09", "Mg 1.09 1.09 1.10", "Mg 1.10 -1.09 -1.09", "O -1.11 1.11 1.11", "O -1.11 -1.11 -1.11", "O 1.11 1.11 -1.11", "O 1.11 -1.11 1.11"]}, "Bader_charges_and_volumes_in_r²SCAN": "He -0.10 e and 3.7 Å³; the perfect host's Mg +1.74 e and 4.4 Å³; the perfect host's O -1.74 e and 14.1 Å³", "elastic_dipole_eV": {"r²SCAN": [6.9, 6.9, 6.9, 0.0, 0.0, 0.0], "HSE06": [6.9, 6.9, 6.9, 0.0, 0.0, 0.0], "PBEsol": [6.6, 6.6, 6.6, 0.0, 0.0, 0.0]}, "relaxation_volume_Å3": {"r²SCAN": 6.6, "HSE06": 6.7, "PBEsol": 6.7}}, "saddle": {"charge": 0, "net_spin_μB": 0, "structure_in_r²SCAN": {"point_group_within_0.1_Å": "mmm", "in_words": "One He lies between the sites, with 2 Mg at 1.71 Å and 2 O at 1.82 Å. The host's other largest moves are O by 0.33 Å and O by 0.33 Å.", "nearest_atoms_Å": ["He 0.00 0.00 0.00", "Mg 0.00 1.21 -1.21", "Mg 0.00 -1.21 1.21", "O 0.00 1.29 1.28", "O 0.00 -1.29 -1.28"]}, "Bader_charges_and_volumes_in_r²SCAN": "He -0.08 e and 4.1 Å³", "elastic_dipole_eV": {"r²SCAN": [1.0, 14.9, 14.9, 3.9, 0.0, 0.0], "HSE06": [1.2, 15.0, 15.0, 3.8, 0.0, 0.0], "PBEsol": [1.0, 14.2, 14.2, 3.5, 0.0, 0.0]}, "relaxation_volume_Å3": {"r²SCAN": 9.9, "HSE06": 10.0, "PBEsol": 10.0}}, "hop": {"largest_moves_between_its_ends": "He by (-2.1, 0.0, 0.0) Å", "barrier_eV": {"r²SCAN": 0.79, "HSE06": 0.76, "PBEsol": 0.76}, "migration_dipole_eV": {"r²SCAN": [-5.9, 8.0, 8.0, 3.9, 0.0, 0.0], "HSE06": [-5.7, 8.0, 8.0, 3.8, 0.0, 0.0], "PBEsol": [-5.6, 7.7, 7.7, 3.5, 0.0, 0.0]}, "migration_volume_Å3": {"r²SCAN": 3.3, "HSE06": 3.3, "PBEsol": 3.3}, "slopes_of_the_barrier": {"meV_per_%_of_biaxial_strain": {"(0 0 1), (0 1 0)": {"r²SCAN": 28, "HSE06": 28, "PBEsol": 27}, "(1 0 0)": {"r²SCAN": -196, "HSE06": -197, "PBEsol": -188}}, "meV_per_%_of_strain_under_uniaxial_stress": {"[1 1 0], [1 -1 0], [1 0 -1], [1 0 1]": {"r²SCAN": 13, "HSE06": 14, "PBEsol": 12}, "[0 1 1]": {"r²SCAN": -134, "HSE06": -134, "PBEsol": -125}, "[0 1 -1]": {"r²SCAN": -52, "HSE06": -54, "PBEsol": -51}}}, "classical_rates_with_an_assumed_prefactor_of_1e13_per_s": {"at_400_°C": {"log10_of_hops_per_s": {"r²SCAN": 7.1, "HSE06": 7.3, "PBEsol": 7.3}, "factor_at_1_GPa_of_pressure": {"r²SCAN": 0.7, "HSE06": 0.7, "PBEsol": 0.7}, "range_of_the_methods_in_decades": 0.2}}}, "agreement_of_the_methods": "Each of the defect's volumes and slopes has 3 methods. Of the 8 that aren't close to zero, they agree on every sign, and their range is a median 5% of the largest size.", "series_in_r²SCAN": {"hydrostatic_pressure": {"volume_change_%": [-1.5, 0.0, 1.5], "pressure_GPa": [2.58, 0.0, -2.42], "lowest_form": {"change_in_formation_energy_meV": [104, 0, -102], "mean_distance_from_He_to_its_4_nearest_Mg_Å": [1.885, 1.897, 1.91]}, "saddle": {"change_in_formation_energy_meV": [156, 0, -153], "mean_distance_from_He_to_its_2_nearest_Mg_Å": [1.698, 1.711, 1.726]}, "barrier_eV": [0.838, 0.787, 0.736]}, "biaxial_strain_on_(0 0 1)_unless_another_is_named": {"strain_%": [-2.0, -1.0, 0.0, 1.0, 2.0], "stress_GPa": [-7.88, -3.7, 0.0, 3.26, 6.12], "volume_change_per_unit_strain": 1.39, "lowest_form": {"change_in_formation_energy_meV": [169, 90, 0, -100, -210], "mean_distance_from_He_to_its_4_nearest_Mg_Å": [1.879, 1.887, 1.897, 1.91, 1.926]}, "saddle": {"plane": ["(0 0 1)", "(0 0 1)", null, "(1 0 0)", "(1 0 0)"], "change_in_formation_energy_meV": [52, 47, 0, -285, -557], "mean_distance_from_He_to_its_2_nearest_Mg_Å": [1.705, 1.706, 1.711, 1.738, 1.764]}, "barrier_eV": [0.67, 0.744, 0.787, 0.602, 0.44]}, "uniaxial_stress_along_[1 1 0]_unless_another_is_named": {"strain_%": [-1.0, 0.0, 1.0], "stress_GPa": [-3.4, 0.0, 3.19], "volume_change_per_unit_strain": 0.66, "lowest_form": {"change_in_formation_energy_meV": [44, 0, -47], "mean_distance_from_He_to_its_4_nearest_Mg_Å": [1.892, 1.897, 1.903]}, "saddle": {"direction": ["[1 1 0]", null, "[0 1 1]"], "change_in_formation_energy_meV": [28, 0, -176], "mean_distance_from_He_to_its_2_nearest_Mg_Å": [1.709, 1.711, 1.717]}, "barrier_eV": [0.771, 0.787, 0.658]}}, "run_times": ["r²SCAN relaxation and search for lower states of the perfect supercell, in the DFT code (160 atoms): 104 s on 8 vCPUs (AMD EPYC).", "r²SCAN relaxation and search for lower states, in the DFT code (161 atoms): 153 s on 8 vCPUs (AMD EPYC 9755).", "r²SCAN relaxations and searches for lower states under strain of the perfect supercell, in the DFT code, 5 runs (160 atoms): 140 to 279 s each on 8 vCPUs (AMD EPYC).", "r²SCAN relaxations and searches for lower states under strain, in the DFT code (161 atoms): 1,186 s on 8 vCPUs (AMD EPYC 9755).", "r²SCAN saddle search and search for lower states, in the DFT code (161 atoms): 1,382 s on 8 vCPUs (Intel Xeon).", "r²SCAN saddle searches and searches for lower states under strain, in the DFT code (161 atoms): 1,392 s on 8 vCPUs (AMD EPYC 9755).", "HSE06 relaxation and search for lower states of the perfect supercell, in the DFT code (160 atoms): 27 s on one H100.", "HSE06 relaxation and search for lower states, in the DFT code (161 atoms): 24 s on one H100.", "HSE06 saddle search and search for lower states, in the DFT code (161 atoms): 24 s on one H100.", "PBEsol relaxation and search for lower states of the perfect supercell, in the DFT code (160 atoms): 60 s on 8 vCPUs (AMD EPYC).", "PBEsol relaxation and search for lower states, in the DFT code (161 atoms): 91 s on 8 vCPUs (AMD EPYC).", "PBEsol saddle search and search for lower states, in the DFT code (161 atoms): 279 s on 8 vCPUs (Intel Xeon)."]}